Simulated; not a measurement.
{"formula": "La2Ge2Te", "space_group": "R-3m", "property": "Bader charges", "method": {"name": "r²SCAN+rVV10, with Bader's analysis of the density", "program": "our DFT code", "known_error": "In our tests on over 100 crystals, our DFT code's and VASP's mean charges of an element differed by 0.01 e in the median, and by about 0.3 e at most, in perchlorates, where our DFT code's match a calculation with all the electrons."}, "notes": ["A Bader charge is not an oxidation state: in a salt it's usually smaller, and in an alloy it also counts how the atoms share the space.", "Our own script averages the atoms' charges, and gives any maximum of the density on a bond between two like atoms of a non-metal or metalloid to those atoms.", "Electrons between the atoms, as in an electride, count as an atom's unless the density has a maximum there.", "The values leave out spin–orbit coupling."], "structure": {"cell": {"a": 4.412, "c": 24.803}, "sites": [["La", "6c", 0, 0, 0.4178], ["Ge", "6c", 0, 0, 0.1716], ["Te", "3a", 0, 0, 0]], "relaxed_in": "r²SCAN+rVV10", "starting_structure": "a calculated one from the Alexandria database"}, "values": {"mean_charges_e": {"La": 1.51, "Ge": -0.85, "Te": -1.31}, "mean_basin_volumes_Å3": {"La": 23.9, "Ge": 24.6, "Te": 42.4}}, "ground_state": {"method": "r²SCAN+rVV10", "program": "our DFT code", "energy_above_hull_meV_per_atom": 0, "magnetic_order": "none"}, "notes_on_the_results": {"notes": ["The remaining notes are on the crystal's structure and ground state.", "The crystal's relaxation began in space group C2/m with 5 atoms in the primitive cell, and ended within 0.03 Å of the higher symmetry of space group R-3m."]}, "run_times": {"this_property": ["Our DFT code, r²SCAN+rVV10 single point with Bader charges (5 atoms, 605 k-points): 10 s on 16 vCPUs (AMD EPYC)."]}}